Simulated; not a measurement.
{"formula": "SrGaSnH", "space_group": "P3m1", "property": "Mössbauer parameters", "of": {"nucleus": "119Sn"}, "method": {"name": "r²SCAN", "program": "dft", "known_error": "In our tests its isomer shifts missed 27 measured ones by 0.12 mm/s on average, and its splittings were typically a quarter off, and too large for tin(II)."}, "notes": ["The parameters are for atoms at rest. Velocities are for the γ ray of 23.87 keV. The splitting has the sign of eQVzz, for the excited level's tabulated quadrupole moment Q of −132 mb (Stone, IAEA, INDC(NDS)-0833, 2021).", "The isomer shift is against CaSnO₃ or SnO₂, from the density at the nucleus by a straight line that is fitted to the measured shifts of 27 sites. How well it ranks similar crystals hasn't been tested.", "Spin–orbit coupling is left out, which can move the gradients at and beside Sn. In our tests it moved some heavy elements' by next to nothing, and Bi's in Bi₂Se₃ by over half.", "The remaining notes are on the crystal's structure and ground state.", "With spin–orbit coupling a gap in r²SCAN is usually too narrow, so it needn't be nearer the real one than the gap without."], "structure": {"cell": {"a": 4.447, "c": 5.164}, "sites": [["Sr", "1a", 0, 0, 0], ["Ga", "1b", "1/3", "2/3", 0.403], ["Sn", "1c", "2/3", "1/3", 0.5471], ["H", "1b", "1/3", "2/3", 0.0708]], "relaxed_in": "r²SCAN", "starting_structure": "a calculated one from the Materials Project"}, "values": {"sites": {"Sn": {"isomer_shift_mm_per_s": 1.82, "quadrupole_splitting_mm_per_s": 1.07, "Vzz_1e21_V_per_m2": -12.9, "asymmetry": 0, "Vzz_axis": "along c"}}}, "ground_state": {"method": "r²SCAN", "program": "dft", "energy_above_hull_meV_per_atom": 0, "magnetic_order": "none"}, "notes_on_the_results": {"notes": ["By Löwdin's projections, Sn's valence shell holds 1.21 s and 2.92 p electrons, of which the p orbital along the axis of Vzz holds 1.15 electrons, and the two across it 0.88 each on average. These counts move charge from anions to cations, so they compare only between sites with like neighbours, and to about 0.03 electron. In our tests such counts followed large changes of a gradient, but not always those of about 10%. In a few test crystals an s electron was worth about +3.6 mm/s of shift, and a p electron −0.4.", "The remaining notes are on the crystal's structure and ground state.", "At its size, the gap in r²SCAN is typically 20 to 40% too narrow, by our tests, and can be under half the real one."]}, "run_times": {"this_property": ["r²SCAN single point with electric field gradients (4 atoms, 525 k-points): 6 s on 4 vCPUs (AMD EPYC).", "r²SCAN single point (4 atoms, 525 k-points): 5 s on 4 vCPUs (AMD EPYC).", "Together these used 44 vCPU-seconds."]}}